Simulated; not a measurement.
{"formula": "Zn4OS3", "space_group": "P-43m", "property": "Seebeck coefficient against doping and temperature", "of": {"carriers": "holes"}, "method": {"name": "Boltzmann equation at a constant relaxation time, on HSE06's bands with spin–orbit coupling, as our own script fitted them to its levels and r²SCAN's", "program": "The DFT code and BoltzTraP2 26.3.1", "known_error": "In our only tests with gaps over 1 eV in r²SCAN, on three oxides and TiCoSb, whose gaps reach 2.2 eV, it fell short of all 14 measured coefficients, typically by a third."}, "notes": ["BoltzTraP2 interpolated the bands from 95 k-points that symmetry leaves distinct, and misses further points near the edges by about 3 meV.", "Each mass is that of one parabolic band with as many holes and the same conductivity or Seebeck coefficient.", "While one sign of carrier conducts, the coefficient depends on how the relaxation time changes with energy, and not on its length. The second set of values has scattering in proportion to the density of states, which in doped crystals missed measurements by more, nearly always falling short, and sometimes had the wrong sign.", "Doping only moves the Fermi level in the static crystal's bands, which is crude at 10²¹ per cm³. Phonon drag and polarons are left out, and whether the crystal can be so doped or so heated isn't calculated.", "The remaining notes are on the crystal's structure and ground state.", "The gap of an oxide of Zn, Cd, In or tetravalent Sn in r²SCAN is often half the real one."], "caution": "Some of these results are doubtful; see the notes after them.", "structure": {"cell": {"a": 5.178}, "sites": [["Zn", "4e", 0.2276, 0.2276, 0.2276], ["O", "1a", 0, 0, 0], ["S", "3c", 0, 0.5, 0.5]], "relaxed_in": "r²SCAN", "starting_structure": "a calculated one from the Open Quantum Materials Database"}, "values": {"net_doping_per_cm3": [1e+18, 1e+19, 1e+20, 1e+21], "seebeck_coefficient_microvolt_per_K": {"300 K": [601, 405, 222, 87], "600 K": [720, 522, 328, 157], "900 K": [786, 588, 391, 207]}, "seebeck_coefficient_with_scattering_by_density_of_states_microvolt_per_K": {"300 K": [513, 318, 147, 49], "600 K": [633, 436, 246, 91], "900 K": [702, 504, 309, 136]}, "conductivity_over_relaxation_time_1e18_per_ohm_m_s": {"300 K": [0.028, 0.28, 2.8, 28], "600 K": [0.028, 0.28, 2.8, 27], "900 K": [0.026, 0.26, 2.6, 25]}, "fermi_level_below_the_valence_band_top_eV": {"300 K": [-0.11, -0.05, 0.02, 0.15], "600 K": [-0.28, -0.16, -0.04, 0.12], "900 K": [-0.49, -0.31, -0.13, 0.08]}, "conductivity_mass_in_electron_masses": {"300 K": [1.0, 1.0, 1.0, 0.99], "600 K": [1.0, 1.0, 1.0, 1.0], "900 K": [1.1, 1.1, 1.1, 1.1]}, "seebeck_mass_in_electron_masses": {"300 K": [2.3, 2.3, 2.5, 3.0], "600 K": [2.9, 2.9, 2.9, 3.3], "900 K": [3.2, 3.2, 3.2, 3.4]}, "highest_power_factor_over_relaxation_time_1e10_W_per_m_K2_s": {"300 K": 22, "600 K": 67, "900 K": 110}, "doping_at_that_power_factor_per_cm3": {"300 K": 9e+20, "600 K": 1e+21, "900 K": 1e+21}, "seebeck_coefficient_at_that_power_factor_microvolt_per_K": {"300 K": 94, "600 K": 157, "900 K": 207}, "with_a_coefficient_of_at_least_100_microvolt_per_K": {"highest_power_factor_over_relaxation_time_1e10_W_per_m_K2_s": {"300 K": 21}, "doping_at_that_power_factor_per_cm3": {"300 K": 7e+20}, "seebeck_coefficient_at_that_power_factor_microvolt_per_K": {"300 K": 101}}, "gap_of_these_bands_eV": 2.27}, "ground_state": {"method": "r²SCAN", "program": "dft", "energy_above_hull_meV_per_atom": 79, "magnetic_order": "none"}, "notes_on_the_results": {"notes": ["The bands are r²SCAN's, corrected by a fit to HSE06's own levels at 40 k-points. Near the edges the fit misses a point that is left out of it by about 3 meV, on average.", "The bands have a gap of 2.27 eV, against a gap of 1.52 eV in r²SCAN with spin–orbit coupling.", "Within 0.3 eV of their top, the valence bands have maxima at Γ (one valley, shared by 2 bands), at Γ (one valley, 0.06 eV lower) and at R (one valley, 0.10 eV lower). Valleys with a barrier of under 15 meV between them count as one.", "The highest power factor is sought among the dopings of 10¹⁷ to 10²¹ per cm³ that give the coefficient the carriers' own sign, and leave the Fermi level within 0.5 eV of the gap. At 600 and 900 K it is still rising at one of those limits. At 300 K its coefficient is under 100 μV/K in size, so the carriers' own conduction of heat would leave a poor thermoelectric."]}, "run_times": {"this_property": ["r²SCAN+SOC single point with band energies, 4 runs (8 atoms, 5×5×5 k-mesh): from 11 s (bands at 8 k-points) to 15 s (bands at 22 k-points) on 4 vCPUs (AMD EPYC), summing to 52 s.", "r²SCAN+SOC single point with band energies (8 atoms, 5×5×5 k-mesh, bands at 66 k-points): 11 s on 16 vCPUs (AMD EPYC).", "Gaussian-process model of a hybrid's correction to the bands, 3 runs: 1 to 2 s each on 4 vCPUs (Intel Xeon), summing to 4 s.", "HSE06+SOC single point with band energies, 2 runs (8 atoms, 54 k-points, light settings): 72 s (bands at 18 k-points) and 85 s (bands at 14 k-points) on 16 vCPUs (AMD EPYC).", "BoltzTraP2, band interpolation and Boltzmann transport (8 atoms, 12 bands, 95 irreducible k-points): 6 s on 4 vCPUs (Intel Xeon).", "BoltzTraP2, band interpolation and search for valleys (8 atoms, 12 bands, 95 irreducible k-points): 3 s on 4 vCPUs (Intel Xeon).", "Together these used 49 vCPU-minutes."]}}